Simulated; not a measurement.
{"formula": "Ca3Sb2", "space_group": "Pnma", "property": "spin–orbit splittings at the band edges", "method": {"name": "r²SCAN with spin–orbit coupling", "program": "dft", "known_error": "In our tests on 11 semiconductors with no atom heavier than tellurium, r²SCAN's split-off energies were typically 5% under the measured ones (in Carrier and Wei, arXiv:cond-mat/0403409), while its gaps are usually too narrow, and its spin splittings have had only one test against measurement (Sakano et al., arXiv:1205.3005)."}, "notes": ["The bands, and so the gap, were made self-consistent with spin–orbit coupling, with no atom moved.", "The crystal has an inversion, which with time reversal keeps every level twofold, so no band's spins are split.", "Coordinates of k are in the reciprocal axes of the conventional cell.", "The remaining notes are on the crystal's structure and ground state.", "Without spin–orbit coupling, a narrow gap in r²SCAN+rVV10 of a compound of Sb, Te, Hg or Tl can be too wide as well as too narrow.", "With spin–orbit coupling a gap in r²SCAN+rVV10 is usually too narrow, so it needn't be nearer the real one than the gap without."], "structure": {"cell": {"a": 8.032, "b": 4.617, "c": 17.163}, "sites": [["Ca", "4c", 0.016, 0.25, 0.1078], ["Ca", "4c", 0.1412, 0.25, 0.7192], ["Ca", "4c", 0.3643, 0.25, 0.9371], ["Sb", "4c", 0.1516, 0.25, 0.3011], ["Sb", "4c", 0.2673, 0.25, 0.5458]], "relaxed_in": "r²SCAN+rVV10", "starting_structure": "a guess, made by putting other elements into another crystal's structure, and relaxing or resizing it with learned potentials"}, "values": {"r²SCAN_gap_without_the_coupling_eV": 1.03, "r²SCAN_gap_with_the_coupling_eV": 0.93, "valence_top_at": "Γ", "conduction_bottom_at": "zone-boundary point k = (0, 0.5, 0)", "valence_spin_splitting_meV": 0, "valence_spin_splitting_coefficient_α_eV_Å": 0, "conduction_spin_splitting_meV": 0, "conduction_spin_splitting_coefficient_α_eV_Å": 0}, "ground_state": {"method": "r²SCAN+rVV10", "program": "dft", "energy_above_hull_meV_per_atom": 3, "magnetic_order": "none"}, "notes_on_the_results": {"notes": ["Without the coupling, neither edge is a threefold level that lies clear of the other bands, so no split-off energy is given."]}, "run_times": {"this_property": ["r²SCAN single point, 2 runs (20 atoms): 19 s (18 k-points) and 42 s (64 k-points) on 4 vCPUs (AMD EPYC).", "r²SCAN single point with band energies, 3 runs (20 atoms, 18 k-points): from 12 s (bands at 16 k-points) to 21 s (bands at 45 k-points) on 16 vCPUs (AMD EPYC), summing to 51 s.", "r²SCAN+SOC single point with band energies (20 atoms, 18 k-points, with a search for the band edges over many further k-points): 40 s on 16 vCPUs (AMD EPYC).", "Together these used 28 vCPU-minutes."]}}